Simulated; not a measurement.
{"formula": "NaB3S5", "space_group": "P1", "property": "Bader charges", "method": {"name": "r²SCAN, with Bader's analysis of the density", "program": "our DFT code", "known_error": "In our tests on over 100 crystals, our DFT code's and VASP's mean charges of an element differed by 0.01 e in the median, and by about 0.3 e at most, in perchlorates, where our DFT code's match a calculation with all the electrons."}, "notes": ["Sites are numbered by element in the order of the structure's list, and are given only where an element's atoms differ by 0.05 e or more.", "A Bader charge is not an oxidation state: in a salt it's usually smaller, and in an alloy it also counts how the atoms share the space.", "Our own script averages the atoms' charges, and gives any maximum of the density on a bond between two like atoms of a non-metal or metalloid to those atoms.", "The remaining notes are on the crystal's structure and ground state.", "The gap in r²SCAN is typically 20 to 30% too narrow, by our tests."], "caution": "The crystal's structure or ground state is in some doubt; see the notes after the results.", "structure": {"cell": {"a": 5.435, "b": 6.063, "c": 5.976, "alpha": 89.12, "beta": 72.35, "gamma": 68.83}, "sites": [["Na", "1a", 0, 0, 0], ["B", "1a", 0.2409, 0.5399, 0.3849], ["B", "1a", 0.5707, 0.2079, 0.6331], ["B", "1a", 0.6257, 0.6834, 0.5692], ["S", "1a", 0.2869, 0.788, 0.4906], ["S", "1a", 0.4651, 0.2295, 0.3689], ["S", "1a", 0.5914, -0.0594, 0.7852], ["S", "1a", 0.6436, 0.4273, 0.7707], ["S", "1a", 0.9387, 0.5982, 0.279]], "relaxed_in": "r²SCAN", "starting_structure": "a calculated one from the Open Quantum Materials Database"}, "values": {"mean_charges_e": {"Na": 0.89, "B": 1.71, "S": -1.21}, "charges_of_unlike_sites_e": {"B1": 1.77, "B2": 1.76, "B3": 1.61, "S1": -1.2, "S2": -1.25, "S3": -1.2, "S4": -1.19, "S5": -1.18}, "mean_basin_volumes_Å3": {"Na": 10.8, "B": 4.2, "S": 30.1}}, "ground_state": {"method": "r²SCAN", "program": "our DFT code", "energy_above_hull_meV_per_atom": 28, "magnetic_order": "none"}, "notes_on_the_results": {"notes": ["The remaining notes are on the crystal's structure and ground state.", "The crystal's relaxation moved far from the starting structure."]}, "run_times": {"this_property": ["Our DFT code, r²SCAN single point with Bader charges (9 atoms, 245 k-points): 16 s on 16 vCPUs (Intel Xeon)."]}}